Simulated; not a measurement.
{"material": "amorphous Y₂O₃", "defect": "C in place of O", "method": "These results are calculated by density functional theory, in the hybrid HSE06 unless a key names another functional. The film is modelled by 6 periodic cells, with no surface, which were chosen from 12 for a low energy and a wide gap. First the learned potential PET-MAD-S 1.6 quenched them from the melt at about 600 K/ps, with springs to keep hot anions from pairing. r²SCAN then aged each by keeping whichever of over 100 local disturbances lowered it, and r²SCAN+rVV10 relaxed it to zero stress. Plain r²SCAN then relaxed its atoms once more. Each site is a random O atom of a cell. The film only relaxes about the defect, and isn't melted or annealed with it, so an impurity that was there during growth may be bonded otherwise. Our plane-wave PAW DFT code relaxed each charge at fixed volume and spin, first in r²SCAN (500 eV) from distorted starts and from the neighbouring charges' structures, and then in HSE06 (450 eV) from the best of those, at the k-point (¼, ¼, ¼), with Γ too for the band edges. Spin–orbit coupling and zero-point motion are left out. Charged cells have Kumagai and Oba's correction, and vertical levels that of Gake et al., both in our own code, with the film's dielectric constants from perturbation theory in r²SCAN, at Γ in one to three of its cells.", "known_error": "In our tests, mostly on vacancies, H and main-group guests in oxides and nitrides, a site's thermodynamic level in HSE06 moved by 0.05 eV in VASP at the same structures (root mean square), by 0.2 in a cell four times as large, and by 0.2 with 60% more starts, which moved a mean of six sites by 0.1. Most hardly moved, and a few by 1 eV or more. Those starts moved HSE06's vertical levels by 0.4 eV, and formation energies in both HSE06 and r²SCAN by 0.2, apart from two sites in Si₃N₄. Where we compared them, HSE06's gaps of such cells lay from about 1.5 eV under measured ones (SiO₂ and AlN) to about 1 over (Nb₂O₅), so whether a level near an edge is in a real film's gap isn't settled.", "check_against_measurements": "In HSE06, eleven vertical levels in amorphous oxides were 0.9 eV from measured absorption, photoemission and detrapping energies (root mean square), which misses our bar of 0.6, though an absorption also has the attraction that these leave out. The error in a change was 1.2 eV, against 2.1 for predicting none. HSE06's thermodynamic levels in two silicate glasses failed against redox potentials in melts: under 80% of pairs were in order, and changes were worse than predicting none. A melt compensates each charge and these cells don't, and the errors follow the defect's charge, by about 1 eV for each unit.", "definitions": "A level is the Fermi level at which two relaxed charges are equal in energy, whatever barrier lies between them. A vertical level keeps the atoms of its first charge, and has no attraction between electron and hole. Each method's edges are its own highest filled and lowest empty levels of the same cell with nothing added. They can be tail states, and they and the film's own traps can lie on the miscoordinated atoms that a fast quench leaves. U is the level at which a charge gains an electron less that at which it loses one. It is given only at sites where every carrier is on or beside the defect, so its mean needn't be the difference of the mean levels. A carrier counts as spread if under about half of it lies in a sphere of 15 atoms' volume. So small a cell can't hold a shallow, hydrogen-like state. A state with no unpaired electron is spin-restricted. Each method has its own state of each charge, which is the lowest that it found, except that one with a spread carrier has to be 0.7 eV lower to count, and one with a carrier trapped elsewhere 0.5 eV. Charges that weren't tried can be lower, as the film itself can trap further carriers. A bond is any contact within 0.45 Å of the covalent radii's sum that no third atom bridges at over 80°. Formation energies have the Fermi level at the method's own valence edge, and exchange atoms with graphite and O₂ molecules. They leave out what the glass itself gained, where undoing the defect shows a gain. An atom's spin or share is that in its Voronoi cell.", "charges_tried": ["+2", "+1", "0", "−1", "−2"], "site": "3 of 6", "place_angstrom": [4.15, 1.92, 2.2], "bonds_of_the_O_that_was_there_in_r2scan": "Y at 2.21, Y at 2.23, Y at 2.25, Y at 2.27 Å", "the_host_cells_atoms_by_number_of_bonds_in_r2scan": {"O": {"3": 8, "4": 50, "5": 5}, "Y": {"5": 8, "6": 29, "7": 5}}, "structure_before_relaxing_made_from_the_r2scan_host": {"lattice_angstrom": [[11.461, 0.265, 0.094], [0.265, 11.883, 0.125], [0.094, 0.125, 11.383]], "positions_angstrom": {"O1": [6.71, 1.31, 3.44], "O2": [4.58, 6.41, 10.09], "O3": [4.72, 5.18, 1.33], "O4": [3.62, 2.58, 8.12], "O5": [1.41, 2.02, 0.9], "O6": [9.84, 6.15, 3.15], "O7": [6.94, 0.76, 10.71], "O8": [3.59, 11.79, 5.67], "O9": [6.37, 10.37, 5.08], "O10": [2.15, 11.18, 8.25], "O11": [0.48, 10.54, 5.51], "O12": [2.15, 4.86, 11.24], "O13": [1.6, 4.61, 2.91], "O14": [4.21, 11.12, 2.87], "O15": [2.88, 2.6, 5.21], "O16": [5.67, 2.54, 5.7], "O17": [8.7, 9.06, 3.64], "O18": [7.42, 6.36, 9.62], "O19": [11.04, 9.71, 8.73], "O20": [11.28, 8.02, 6.42], "O21": [7.31, 3.06, 0.83], "O22": [10.63, 5.05, 0.71], "O23": [3.86, 7.91, 2.62], "O24": [1.41, 9.98, 10.68], "O25": [9.98, 2.4, 0.68], "O26": [8.78, 3.75, 6.61], "O27": [8.49, 0.6, 5.7], "O28": [8.32, 6.71, 6.5], "O29": [1.1, 4.23, 8.65], "O30": [-0.27, 1.74, 9.38], "O31": [0.36, 8.18, 3.08], "O32": [2.91, 9.12, 5.62], "O33": [4.68, 5.31, 4.42], "O34": [1.42, 7.47, 0.61], "O35": [7.16, 11.08, 1.8], "O36": [1.02, 0.93, 3.74], "O37": [6.87, 3.22, 9.31], "O38": [7.2, 8.75, 0.53], "O39": [5.21, 5.1, 7.82], "O40": [10.17, 2.69, 3.69], "O41": [10.24, 11.42, 3.48], "O42": [10.7, 6.84, 9.01], "O43": [4.76, 9.11, 8.6], "O44": [5.89, 11.78, 7.91], "O45": [9.0, 0.25, 9.08], "O46": [8.81, 9.64, 6.3], "O47": [10.35, 11.24, 0.39], "O48": [10.15, 7.96, 0.41], "O49": [6.57, 7.58, 3.22], "O50": [7.8, 4.4, 3.88], "O51": [0.31, 1.78, 6.39], "O52": [4.58, 9.03, 11.45], "O53": [4.51, 3.21, 10.85], "O54": [9.44, 4.22, 9.52], "O55": [1.48, 11.01, 1.97], "O56": [2.05, 7.65, 8.48], "O57": [11.37, 4.82, 5.98], "O58": [4.24, 12.1, 10.81], "O59": [2.87, 5.96, 6.44], "O60": [7.75, 5.72, 1.06], "O61": [5.25, 7.91, 6.1], "O62": [7.92, 9.5, 9.15], "Y63": [11.04, 1.03, 2.0], "Y64": [9.46, 8.31, 7.87], "Y65": [5.46, 9.4, 2.04], "Y66": [8.03, 11.24, 3.84], "Y67": [7.23, 8.31, 5.23], "Y68": [8.01, 11.31, 7.62], "Y69": [7.66, 2.53, 5.04], "Y70": [4.81, 10.2, 6.58], "Y71": [10.77, 3.45, 7.81], "Y72": [10.59, 9.27, 4.7], "Y73": [9.08, 3.98, 2.0], "Y74": [9.42, 5.37, 5.15], "Y75": [1.3, 9.39, 7.14], "Y76": [3.5, 6.97, 0.63], "Y77": [10.61, 0.78, 5.13], "Y78": [6.14, 5.49, 2.93], "Y79": [0.55, 7.94, 10.06], "Y80": [7.42, 4.87, 7.98], "Y81": [0.34, 3.37, 10.84], "Y82": [11.73, 9.68, 1.36], "Y83": [3.05, 3.69, 1.46], "Y84": [4.22, 4.07, 6.13], "Y85": [2.85, 0.4, 1.17], "Y86": [11.43, 11.69, 9.73], "Y87": [4.18, 7.09, 7.9], "Y88": [8.35, 10.78, 11.15], "Y89": [3.31, 4.37, 9.44], "Y90": [0.86, 6.01, 7.26], "Y91": [8.53, 7.68, 1.98], "Y92": [6.23, 4.71, 11.03], "Y93": [2.33, 1.22, 7.0], "Y94": [0.31, 6.13, 2.0], "Y95": [6.3, 8.26, 10.08], "Y96": [3.45, 10.3, 9.93], "Y97": [6.14, 1.29, 1.32], "Y98": [5.28, 1.55, 9.31], "Y99": [0.92, 3.1, 4.39], "Y100": [3.65, 7.23, 4.65], "Y101": [4.55, 1.22, 4.29], "Y102": [9.39, 6.13, 10.63], "Y103": [8.68, 2.21, 10.31], "Y104": [2.3, 10.75, 4.1], "C105": [4.15, 1.92, 2.2]}}, "gap_in_hse06_ev": 5.29, "gap_in_r2scan_ev": 4.3, "levels": [{"charges": "+2/+1", "above_valence_edge_in_hse06_ev": 3.32, "below_conduction_edge_in_hse06_ev": 1.97, "above_valence_edge_in_r2scan_ev": 2.43}, {"charges": "+1/0", "above_valence_edge_in_hse06_ev": 3.28, "below_conduction_edge_in_hse06_ev": 2.01, "above_valence_edge_in_r2scan_ev": 2.5}, {"charges": "0/−1", "above_valence_edge_in_hse06_ev": 3.56, "below_conduction_edge_in_hse06_ev": 1.73, "above_valence_edge_in_r2scan_ev": 2.66}, {"charges": "−1/−2", "above_valence_edge_in_hse06_ev": 3.77, "below_conduction_edge_in_hse06_ev": 1.52, "above_valence_edge_in_r2scan_ev": 3.01}, {"charges": "+2/0", "above_valence_edge_in_hse06_ev": 3.3, "below_conduction_edge_in_hse06_ev": 1.99, "above_valence_edge_in_r2scan_ev": 2.47}], "vertical_levels": [{"from_charge": "+1", "to_charge": "+2", "above_valence_edge_in_hse06_ev": 1.19, "below_conduction_edge_in_hse06_ev": 4.1}, {"from_charge": "+1", "to_charge": "0", "above_valence_edge_in_hse06_ev": 4.33, "below_conduction_edge_in_hse06_ev": 0.96}, {"from_charge": "0", "to_charge": "+1", "above_valence_edge_in_hse06_ev": 2.17, "below_conduction_edge_in_hse06_ev": 3.12}, {"from_charge": "−1", "to_charge": "0", "above_valence_edge_in_hse06_ev": 1.95, "below_conduction_edge_in_hse06_ev": 3.34}, {"from_charge": "−1", "to_charge": "−2", "above_valence_edge_in_hse06_ev": 4.64, "below_conduction_edge_in_hse06_ev": 0.65}, {"from_charge": "−2", "to_charge": "−1", "above_valence_edge_in_hse06_ev": 2.87, "below_conduction_edge_in_hse06_ev": 2.43}], "u_by_charge_in_hse06_ev": {"+1": -0.04, "0": 0.28, "−1": 0.21}, "states_in_hse06": [{"charge": "+2", "unpaired_electrons": 0, "carriers": "on or beside the defect", "lowest_of_the_charges_tried_at_fermi_levels": "below 3.30 eV", "formation_energy_in_r2scan_ev": 3.96, "correction_included_in_hse06_ev": 0.26, "bonds_of_the_added_C": "O at 1.47, O at 1.48, Y at 2.42, Y at 2.46, Y at 2.48 Å", "new_bonds_between_anions": ["O14–C105 at 1.47 Å", "O36–C105 at 1.47 Å"], "other_minima": [{"uncorrected_energy_over_this_in_hse06_ev": 0.77, "unpaired_electrons": 2}], "unpaired_electrons_tried_in_either_method": [0, 2], "starts": {"HSE06": 2, "r²SCAN": 14}, "largest_force_ev_per_angstrom": 0.027, "relaxed_positions_of_atoms_that_moved_over_0.15_angstrom": {"O1": [6.62, 1.24, 3.7], "O2": [4.61, 6.59, 10.23], "O3": [4.6, 5.43, 1.41], "O5": [0.49, 1.03, 0.05], "O6": [9.84, 5.88, 3.04], "O7": [6.79, 0.84, 10.79], "O9": [6.06, 10.1, 4.64], "O11": [0.66, 10.5, 5.27], "O12": [2.03, 4.25, 11.23], "O13": [1.73, 4.67, 2.8], "O14": [4.12, 11.92, 2.85], "O16": [5.7, 2.73, 5.97], "O17": [8.64, 8.92, 3.62], "O21": [6.63, 3.43, 1.47], "O22": [10.61, 4.61, 0.64], "O23": [3.69, 8.61, 2.88], "O24": [1.61, 10.04, 10.86], "O25": [9.04, 1.97, 0.85], "O27": [8.59, 0.61, 5.82], "O29": [1.13, 4.3, 8.5], "O30": [0.36, 1.58, 8.71], "O31": [0.12, 7.93, 2.96], "O32": [3.03, 9.02, 5.77], "O34": [1.53, 7.33, 0.53], "O36": [2.31, 1.82, 2.54], "O37": [6.88, 3.41, 9.38], "O38": [7.36, 8.76, 0.6], "O39": [5.03, 5.14, 7.95], "O40": [10.64, 2.3, 3.44], "O41": [10.07, 11.29, 3.54], "O44": [6.04, 11.82, 7.8], "O45": [9.12, 0.34, 9.27], "O46": [8.58, 9.68, 6.29], "O47": [10.34, 10.86, 0.48], "O48": [10.28, 7.53, 0.37], "O49": [6.48, 7.38, 3.15], "O50": [7.94, 4.24, 3.96], "O51": [0.37, 1.78, 5.99], "O52": [4.78, 9.19, 11.55], "O54": [9.81, 3.89, 9.53], "O55": [1.34, 10.96, 2.33], "O58": [4.04, 12.18, 10.59], "O60": [7.87, 5.63, 0.9], "O61": [5.35, 7.81, 6.2], "Y63": [10.54, 0.74, 1.76], "Y65": [5.78, 9.39, 2.17], "Y66": [7.92, 11.17, 4.02], "Y68": [8.13, 11.33, 7.78], "Y69": [7.61, 2.51, 5.24], "Y71": [10.85, 3.4, 7.56], "Y76": [3.62, 7.27, 0.78], "Y77": [10.6, 0.67, 5.02], "Y78": [6.18, 5.19, 2.92], "Y80": [7.23, 4.97, 7.86], "Y81": [0.34, 3.14, 10.49], "Y82": [11.9, 9.54, 1.42], "Y83": [3.23, 3.69, 1.46], "Y84": [4.09, 4.14, 6.19], "Y85": [2.37, 0.29, 0.85], "Y86": [11.62, 11.75, 9.85], "Y91": [8.64, 7.51, 1.93], "Y92": [6.13, 4.86, 11.05], "Y93": [2.13, 1.2, 7.19], "Y94": [0.27, 5.91, 1.79], "Y97": [6.04, 1.34, 1.5], "Y99": [1.07, 3.12, 4.2], "Y100": [3.86, 7.23, 4.67], "Y101": [4.55, 1.29, 4.64], "Y102": [9.5, 5.91, 10.55], "Y103": [8.48, 2.19, 10.18], "Y104": [2.67, 10.44, 4.07], "C105": [3.73, 1.47, 2.37]}}, {"charge": "+1", "unpaired_electrons": 1, "carriers": "on or beside the defect", "formation_energy_in_r2scan_ev": 6.39, "correction_included_in_hse06_ev": 0.08, "bonds_of_the_added_C": "O at 1.41, Y at 2.35, Y at 2.41, Y at 2.42, Y at 2.43 Å", "new_bonds_between_anions": ["O14–C105 at 1.41 Å"], "atoms_with_most_spin": [{"atom": "C105", "spin": 0.65}, {"atom": "O14", "spin": 0.17, "from_the_added_atom_angstrom": 1.4, "bonds": "C at 1.41, Y at 2.30, Y at 2.41, Y at 2.46 Å"}], "unpaired_electrons_tried_in_either_method": [1, 3], "starts": {"HSE06": 1, "r²SCAN": 13}, "largest_force_ev_per_angstrom": 0.026, "relaxed_positions_of_atoms_that_moved_over_0.15_angstrom": {"O5": [1.26, 1.76, 0.77], "O6": [9.88, 5.96, 3.09], "O8": [3.6, 11.9, 5.84], "O9": [6.12, 10.18, 4.68], "O12": [2.06, 4.58, 11.2], "O13": [1.6, 4.44, 2.8], "O14": [4.12, 11.99, 2.88], "O15": [2.85, 2.68, 5.35], "O16": [5.77, 2.88, 5.8], "O23": [3.93, 8.12, 2.63], "O25": [9.92, 2.25, 0.63], "O29": [1.19, 4.3, 8.5], "O30": [0.34, 1.63, 9.09], "O31": [0.17, 8.0, 3.01], "O38": [7.34, 8.73, 0.58], "O39": [5.07, 5.13, 7.88], "O40": [10.01, 2.6, 3.7], "O43": [4.92, 9.11, 8.57], "O44": [6.04, 11.83, 7.77], "O45": [9.11, 0.38, 9.21], "O46": [8.64, 9.66, 6.3], "O47": [10.42, 11.11, 0.46], "O48": [10.25, 7.77, 0.37], "O49": [6.64, 7.45, 3.15], "O52": [4.73, 9.07, 11.47], "O54": [9.7, 4.02, 9.6], "O55": [1.51, 10.87, 2.13], "O58": [4.15, 12.03, 10.52], "O59": [2.85, 6.14, 6.38], "Y65": [5.76, 9.28, 2.09], "Y68": [8.12, 11.35, 7.75], "Y76": [3.61, 7.05, 0.71], "Y80": [7.27, 4.87, 7.86], "Y81": [0.3, 3.22, 10.75], "Y83": [3.05, 3.5, 1.38], "Y84": [4.12, 4.25, 6.12], "Y85": [2.62, 0.19, 0.81], "Y91": [8.66, 7.54, 1.99], "Y93": [2.16, 1.26, 7.28], "Y94": [0.34, 5.97, 1.88], "Y96": [3.49, 10.15, 9.83], "Y100": [3.7, 7.37, 4.65], "Y101": [4.61, 1.42, 4.64], "Y103": [8.53, 2.24, 10.37], "Y104": [2.3, 11.0, 4.22], "C105": [3.9, 1.45, 2.33]}}, {"charge": "0", "unpaired_electrons": 0, "carriers": "on or beside the defect", "lowest_of_the_charges_tried_at_fermi_levels": "above 3.30 eV and below 3.56 eV", "formation_energy_in_r2scan_ev": 8.89, "bonds_of_the_added_C": "O at 1.57, Y at 2.29, Y at 2.29, Y at 2.33, Y at 2.37 Å", "new_bonds_between_anions": ["O14–C105 at 1.57 Å"], "other_minima": [{"uncorrected_energy_over_this_in_hse06_ev": 0.7, "unpaired_electrons": 2}], "unpaired_electrons_tried_in_either_method": [0, 2], "starts": {"HSE06": 2, "r²SCAN": 21}, "largest_force_ev_per_angstrom": 0.018, "relaxed_positions_of_atoms_that_moved_over_0.15_angstrom": {"O1": [6.68, 1.27, 3.61], "O5": [1.18, 1.73, 0.75], "O6": [9.87, 5.96, 3.09], "O8": [3.61, 11.91, 5.8], "O9": [6.11, 10.13, 4.65], "O12": [2.02, 4.55, 11.2], "O13": [1.59, 4.45, 2.81], "O14": [4.32, 11.93, 2.79], "O15": [2.82, 2.69, 5.4], "O16": [5.75, 2.89, 5.77], "O22": [10.59, 4.89, 0.68], "O23": [3.9, 8.17, 2.66], "O25": [9.88, 2.24, 0.64], "O29": [1.15, 4.31, 8.49], "O30": [0.32, 1.63, 9.08], "O31": [0.21, 7.99, 3.01], "O39": [5.08, 5.16, 7.88], "O40": [10.01, 2.59, 3.7], "O44": [6.03, 11.84, 7.78], "O45": [9.1, 0.38, 9.24], "O46": [8.6, 9.67, 6.31], "O47": [10.44, 11.1, 0.47], "O48": [10.23, 7.77, 0.37], "O49": [6.61, 7.45, 3.16], "O52": [4.72, 9.12, 11.49], "O54": [9.67, 4.02, 9.6], "O55": [1.54, 10.85, 2.12], "O58": [4.1, 12.09, 10.52], "O59": [2.84, 6.15, 6.38], "Y63": [10.96, 0.91, 1.99], "Y65": [5.74, 9.35, 2.12], "Y66": [7.98, 11.19, 4.0], "Y68": [8.11, 11.36, 7.78], "Y76": [3.61, 7.09, 0.73], "Y80": [7.27, 4.89, 7.87], "Y81": [0.28, 3.21, 10.76], "Y82": [11.85, 9.56, 1.38], "Y83": [3.08, 3.49, 1.4], "Y84": [4.12, 4.24, 6.14], "Y85": [2.67, 0.26, 0.88], "Y91": [8.63, 7.54, 1.98], "Y93": [2.17, 1.28, 7.25], "Y94": [0.33, 5.95, 1.87], "Y97": [6.11, 1.22, 1.47], "Y100": [3.72, 7.38, 4.66], "Y101": [4.56, 1.45, 4.54], "Y103": [8.49, 2.24, 10.39], "Y104": [2.35, 10.99, 4.19], "C105": [3.91, 1.56, 2.3]}}, {"charge": "−1", "unpaired_electrons": 1, "carriers": "on or beside the defect", "lowest_of_the_charges_tried_at_fermi_levels": "above 3.56 eV and below 3.77 eV", "formation_energy_in_r2scan_ev": 11.55, "correction_included_in_hse06_ev": 0.11, "bonds_of_the_added_C": "Y at 2.24, Y at 2.28, Y at 2.32, Y at 2.34 Å", "atoms_with_most_spin": [{"atom": "C105", "spin": 0.74}], "unpaired_electrons_tried_in_either_method": [1], "starts": {"HSE06": 1, "r²SCAN": 14}, "largest_force_ev_per_angstrom": 0.02, "relaxed_positions_of_atoms_that_moved_over_0.15_angstrom": {"O16": [5.75, 2.69, 5.72], "O58": [4.14, 12.09, 10.66], "Y97": [6.27, 1.29, 1.43], "Y101": [4.64, 1.32, 4.4]}}, {"charge": "−2", "unpaired_electrons": 0, "lowest_of_the_charges_tried_at_fermi_levels": "above 3.77 eV", "formation_energy_in_r2scan_ev": 14.57, "correction_included_in_hse06_ev": 0.45, "bonds_of_the_added_C": "Y at 2.22, Y at 2.23, Y at 2.24, Y at 2.26 Å", "unpaired_electrons_tried_in_either_method": [0], "starts": {"HSE06": 1, "r²SCAN": 8}, "largest_force_ev_per_angstrom": 0.035, "relaxed_positions_of_atoms_that_moved_over_0.15_angstrom": {"O1": [6.85, 1.27, 3.54], "O14": [4.1, 10.81, 2.85], "O16": [5.77, 2.69, 5.72], "O23": [3.92, 7.74, 2.58], "O53": [4.52, 3.32, 10.72], "Y97": [6.27, 1.33, 1.44]}}]}